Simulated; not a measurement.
{"formula": "Ca2YAgS4", "space_group": "P2/m", "property": "phonon spectrum", "method": {"name": "harmonic phonons by finite displacements in r²SCAN", "program": "The DFT code for the forces and phonopy 4.13 for the interpolation, with our own scripts for the force constants and sums", "known_error": "In our tests of r²SCAN on insulators without moments, the highest optical frequency at Γ, without any longitudinal shift, was typically 1.3% from the measured one (91 crystals) and the entropy at 298 K 1.2% (62), with nine in ten within about 6 and 4%, but one soft polar mode was 30% too low."}, "notes": ["The force constants are from frozen waves at 12 distinct wavevectors, on a superlattice that is at least 13 Å across.", "The LO–TO splitting is from Born charges and ε∞ found by perturbation theory with r²SCAN.", "The optical frequencies at Γ are without the shift of the longitudinal modes.", "The sums over the modes are given whether or not the crystal survives to each temperature, and leave out anharmonicity and thermal expansion.", "An instability between the calculated wavevectors could be missed, as could a weak one to a uniform strain.", "The Debye temperature is that of a Debye spectrum with the same mean frequency, and can lie far from the usual one, which rests on the sound waves.", "The dispersion's lines are in the reciprocal axes of the conventional cell, and run from Γ up to the wave that doubles the primitive cell. A point with * is interpolated, which is least sure for the lowest branches, and can make a real mode imaginary. At ζ = 0 the longitudinal modes have their shift for that direction.", "Wavevectors q are in the reciprocal axes of the conventional cell.", "The remaining notes are on the crystal's structure and ground state.", "r²SCAN puts Cu's and Ag's filled d levels too high, so such a compound's gap is typically 0.6 to 1.1 eV too narrow, and can close."], "structure": {"cell": {"a": 6.87, "b": 4.003, "c": 6.863, "beta": 109.38}, "sites": [["Ag", "1a", 0, 0, 0], ["Ca", "1e", 0.5, 0.5, 0], ["Ca", "1g", 0.5, 0, 0.5], ["Y", "1f", 0, 0.5, 0.5], ["S", "2m", 0.2446, 0, 0.7402], ["S", "2n", 0.2463, 0.5, 0.2568]], "relaxed_in": "r²SCAN", "starting_structure": "a calculated one from the Alexandria database"}, "values": {"has_imaginary_modes": false, "highest_frequency_cm-1": 343, "optical_frequencies_at_gamma_cm-1": [21, 40, 46, 97, 116, 138, 151, 168, 175, 176, 211, 214, 215, 218, 225, 231, 247, 256, 260, 284, 296], "highest_longitudinal_frequency_at_gamma_cm-1": 343, "frequencies_at_zone_boundary_cm-1": {"q = (1/2, 0, 1/2)": [19, 35, 43, 50, 68, 106, 110, 116, 133, 161, 166, 167, 205, 216, 224, 225, 227, 230, 230, 252, 258, 264, 285, 308], "q = (1/2, 0, 0)": [20, 40, 41, 76, 83, 86, 100, 131, 134, 149, 158, 176, 192, 195, 213, 219, 226, 231, 234, 245, 252, 276, 302, 342], "q = (0, 0, 1/2)": [21, 40, 46, 61, 61, 109, 112, 122, 142, 143, 173, 178, 181, 195, 209, 217, 220, 232, 232, 254, 254, 266, 311, 332], "q = (1/2, 1/2, 1/2)": [21, 36, 46, 71, 109, 115, 136, 138, 153, 161, 163, 181, 200, 211, 216, 220, 222, 228, 248, 257, 261, 266, 280, 298], "q = (0, 1/2, 0)": [23, 39, 50, 90, 115, 134, 145, 150, 161, 162, 176, 180, 204, 217, 222, 228, 241, 242, 244, 246, 251, 259, 269, 290], "q = (0, 1/2, 1/2)": [24, 39, 49, 101, 109, 121, 131, 152, 161, 167, 189, 193, 203, 208, 222, 225, 229, 234, 241, 244, 244, 264, 281, 288], "q = (1/2, 1/2, 0)": [24, 40, 50, 95, 114, 117, 136, 149, 168, 173, 183, 190, 200, 206, 212, 227, 229, 235, 241, 245, 250, 267, 277, 287]}, "dispersion_cm-1": {"(ζ, 0, 0)": {"ζ = 0": [0, 0, 0, 21, 42, 46, 98, 116, 138, 158, 168, 176, 182, 214, 215, 215, 218, 231, 243, 256, 260, 281, 296, 339], "ζ = 1/8*": [16, 19, 27, 30, 47, 50, 99, 114, 137, 157, 170, 179, 181, 211, 213, 219, 221, 230, 239, 252, 263, 278, 298, 339], "ζ = 1/4*": [18, 32, 38, 48, 59, 79, 100, 108, 134, 155, 173, 178, 186, 206, 211, 222, 223, 230, 234, 247, 262, 275, 301, 341], "ζ = 3/8*": [19, 39, 40, 67, 71, 98, 100, 113, 132, 153, 169, 175, 191, 198, 212, 221, 224, 231, 234, 244, 256, 276, 302, 342], "ζ = 1/2": [20, 40, 41, 76, 83, 86, 100, 131, 134, 149, 158, 176, 192, 195, 213, 219, 226, 231, 234, 245, 252, 276, 302, 342]}, "(0, ζ, 0)": {"ζ = 0": [0, 0, 0, 26, 40, 46, 97, 124, 138, 151, 168, 175, 176, 211, 214, 218, 225, 230, 247, 256, 260, 284, 296, 329], "ζ = 1/8*": [26, 29, 31, 47, 51, 67, 95, 132, 147, 151, 174, 180, 182, 207, 215, 219, 228, 235, 241, 249, 258, 281, 292, 327], "ζ = 1/4": [31, 37, 41, 69, 76, 100, 120, 143, 150, 171, 172, 195, 197, 200, 219, 221, 228, 235, 237, 238, 257, 275, 281, 319], "ζ = 3/8*": [26, 39, 48, 86, 105, 114, 142, 150, 165, 167, 180, 183, 196, 216, 218, 229, 231, 236, 240, 241, 253, 267, 271, 304], "ζ = 1/2": [23, 39, 50, 90, 115, 134, 145, 150, 161, 162, 176, 180, 204, 217, 222, 228, 241, 242, 244, 246, 251, 259, 269, 290]}, "(0, 0, ζ)": {"ζ = 0": [0, 0, 0, 21, 42, 48, 101, 116, 138, 153, 168, 176, 183, 214, 215, 215, 218, 231, 245, 248, 260, 282, 296, 332], "ζ = 1/8*": [15, 19, 26, 31, 45, 52, 103, 115, 136, 153, 170, 178, 182, 213, 214, 215, 219, 231, 240, 247, 261, 278, 300, 332], "ζ = 1/4*": [19, 32, 41, 43, 52, 77, 111, 112, 131, 153, 175, 177, 185, 209, 211, 216, 220, 231, 232, 247, 262, 272, 306, 332], "ζ = 3/8*": [20, 38, 46, 55, 58, 102, 110, 125, 126, 151, 172, 179, 187, 197, 209, 217, 220, 231, 232, 250, 259, 268, 310, 332], "ζ = 1/2": [21, 40, 46, 61, 61, 109, 112, 122, 142, 143, 173, 178, 181, 195, 209, 217, 220, 232, 232, 254, 254, 266, 311, 332]}}, "density_of_states": {"bin_width_cm-1": 20, "percent_of_modes": [0, 9, 4, 3, 5, 6, 6, 7, 7, 8, 9, 16, 8, 6, 3, 2, 1, 0]}, "mean_frequency_cm-1": 175, "mean_frequency_by_element_cm-1": {"Ag": 38, "Ca": 185, "Y": 139, "S": 214}, "debye_temperature_of_the_mean_frequency_K": 336, "widest_gap_cm-1": 0, "zero_point_energy_meV_per_atom": 32.6, "vibrational_free_energy_meV_per_atom": {"50 K": 32, "100 K": 27, "200 K": 7, "298 K": -23, "600 K": -159, "1000 K": -399}, "vibrational_entropy_J_per_K_mol_atoms": {"50 K": 4.9, "100 K": 12.3, "200 K": 25.2, "298 K": 34.2, "600 K": 51.0, "1000 K": 63.6}, "isochoric_heat_capacity_J_per_K_mol_atoms": {"50 K": 6.9, "100 K": 15.0, "200 K": 21.5, "298 K": 23.3, "600 K": 24.5, "1000 K": 24.8}, "isochoric_specific_heat_at_298_K_J_per_g_K": 0.459, "mean_on_site_force_constant_N_per_m": {"Ag": 12, "Ca": 90, "Y": 120, "S": 93}, "rms_displacement_along_one_axis_at_298_K_Å": {"Ag": 0.246, "Ca": 0.097, "Y": 0.088, "S": 0.093}, "rms_displacement_along_one_axis_at_0_K_Å": {"Ag": 0.068, "Ca": 0.052, "Y": 0.041, "S": 0.053}, "rms_displacement_by_axis_at_298_K_Å": {"Ag": {"a": 0.233, "b": 0.259, "c": 0.225}, "Ca": {"a": 0.101, "b": 0.093, "c": 0.096}, "Y": {"a": 0.085, "b": 0.083, "c": 0.099}, "S": {"a": 0.092, "b": 0.093, "c": 0.093}}}, "ground_state": {"method": "r²SCAN", "program": "dft", "energy_above_hull_meV_per_atom": 47, "magnetic_order": "none"}, "notes_on_the_results": {"notes": ["The zone's boundary is listed only where a wave doubles the cell. The softest mode there has 99% of its kinetic energy on Ag, and moves the atoms mostly along b. Ag moves furthest.", "The spectrum has no gap wider than 6 cm⁻¹."]}, "run_times": {"this_property": ["r²SCAN single point, 25 runs (8 atoms, 128 k-points): 10 to 22 s each on 4 vCPUs (AMD EPYC), summing to 7.2 min.", "r²SCAN single point, 78 runs: from 8 s (16 atoms, 64 k-points) to 32 s (32 atoms, 32 k-points) on 16 vCPUs, summing to 22 min.", "r²SCAN DFPT permittivity and Born charges with their ground state (8 atoms, 80 k-points, further k-points of its own for the field's response): 21 s on 16 vCPUs (AMD EPYC).", "phonopy, phonon spectrum and thermal properties from given force constants (8 atoms): 2 s on 4 vCPUs (AMD EPYC).", "phonopy, phonon density of states from given force constants (8 atoms): 2 s on 4 vCPUs (AMD EPYC).", "phonopy, phonon dispersion from given force constants (8 atoms): 1 s on 4 vCPUs (AMD EPYC).", "Together these used 6.5 vCPU-hours."]}}